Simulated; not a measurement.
{"material": "amorphous Hf₀.₇Ca₀.₃O₁.₇ on GaN", "family": "amorphous insulators on GaN and silicon carbide", "design": {"channel": "GaN", "host": "Hf", "guest": "Ca", "share": 0.3, "nitrogen": 0}, "what": "one cell of amorphous Hf₀.₇Ca₀.₃O₁.₇", "formula": "Ca11Hf26O63", "method": "Quenched from the melt with the learned potential PET-MAD, which also gave the vibrations, and relaxed with its cell in r²SCAN (our DFT code). The gap with vibrations is from one snapshot, so its difference from the gap at rest is noisy. A gap is at Γ. It passes over one filled level for every 20 anions, and up to as many empty ones that are spread over fewer than ten atoms. The optical permittivity is from r²SCAN in VASP.", "check_against_measurements": {"summary": "Barriers for holes were compared with 18 photoemission values from three groups, mostly of simple oxides on GaN. A change of insulator within one group's values was 0.63 eV off, against 1.03 eV for predicting no change, but among the metal oxides alone it was hardly better than predicting no change. Barriers for electrons failed the same check (1.6 eV off, no better than no change), and oxynitrides, the interface's own dipole and the other properties are unchecked.", "properties": {"barrier for holes": {"bar": "missed, with an error in a change of 0.63 eV, where 0.5 was allowed and predicting no change gives 1.03", "least_change_taken_as_resolved": "0.65 eV"}}, "failed": {"barrier for electrons": "an error in a change of 1.63 eV, against a bar of 0.50 and 1.60 for predicting no change"}}, "known_limit": "Against 12 measured cases on GaN and SiC, ten of this method's conduction edges were within about 0.8 eV, as often high as low. MgO's was about 3 eV too low, and that of an oxide of Al and Ti 1.5 eV too high. So a change in the barrier for electrons between insulators was no better than predicting none.", "caveats": ["By our own rule, a cell is partly crystallised if its cations' strongest Bragg peak is over half a perfect crystal's. Glassy ones have 0.15 to 0.4 of it, and some lie between.", "The hybrid's gaps of these glasses can miss those of real films by about 2 eV either way. Silica's is 9.9 eV against a measured 8.9 (Afanas'ev and Stesmans, 2000), and MgO's barriers on GaN are 2.3 eV for holes and 0.1 for electrons, against a measured 1.2 and 2.8 (Supardan and colleagues, 2019)."], "quench_ps": 13.8, "partly_crystallised": false, "density_g_cm3": 7.432, "optical_permittivity_zz": 3.822, "gap_ev": {"r2scan": 4.742, "hse06": 5.803, "dielectric_dependent_pbe0": 6.662, "dielectric_dependent_pbe0_with_vibrations": 6.344}, "cations": {"Ca": {"anions_around": 6.273, "median_bond_angstrom": 2.405}, "Hf": {"anions_around": 6.192, "median_bond_angstrom": 2.105}}, "largest_force_left_ev_angstrom": 0.018, "structure_from_learned_potential": {"lattice_angstrom": [[11.101, 0.0, 0.0], [0.0, 11.101, 0.0], [0.0, 0.0, 11.101]], "sites_fractional": [["O", 0.1171, 0.9799, 0.0058], ["Ca", 0.2014, 0.2943, 0.1222], ["Hf", 0.4509, 0.0656, 0.0244], ["Hf", 0.6664, 0.3854, 0.3115], ["O", 0.2664, 0.4988, 0.1515], ["O", 0.0754, 0.2692, 0.7331], ["O", 0.6687, 0.5383, 0.6692], ["Ca", 0.9297, 0.1663, 0.6365], ["Ca", 0.8132, 0.9063, 0.8031], ["Hf", 0.0921, 0.8455, 0.8604], ["O", 0.4833, 0.9099, 0.9376], ["O", 0.5498, 0.0677, 0.164], ["Hf", 0.1782, 0.8831, 0.5301], ["Hf", 0.7886, 0.5169, 0.0812], ["O", 0.482, 0.7191, 0.1135], ["O", 0.8053, 0.6973, 0.1468], ["O", 0.8331, 0.4399, 0.252], ["O", 0.0901, 0.5138, 0.7406], ["Hf", 0.026, 0.6531, 0.6188], ["O", 0.3326, 0.9541, 0.1215], ["Hf", 0.4058, 0.3198, 0.4091], ["Ca", 0.6471, 0.7285, 0.2859], ["O", 0.4438, 0.4634, 0.9592], ["O", 0.7295, 0.2207, 0.6729], ["O", 0.4295, 0.6109, 0.6817], ["Hf", 0.4476, 0.5196, 0.1362], ["O", 0.0208, 0.0072, 0.7951], ["Hf", 0.557, 0.561, 0.8118], ["O", 0.0493, 0.533, 0.2824], ["Hf", 0.219, 0.5148, 0.3339], ["O", 0.3216, 0.4683, 0.4964], ["O", 0.5037, 0.2788, 0.5652], ["Hf", 0.9389, 0.458, 0.4149], ["O", 0.8456, 0.3844, 0.7945], ["O", 0.1502, 0.7732, 0.6931], ["O", 0.5731, 0.1858, 0.9441], ["O", 0.1257, 0.1296, 0.2113], ["Hf", 0.987, 0.1012, 0.9636], ["O", 0.7747, 0.3779, 0.4665], ["O", 0.5545, 0.4542, 0.4439], ["O", 0.636, 0.755, 0.7795], ["Hf", 0.6556, 0.367, 0.6019], ["Hf", 0.0006, 0.4048, 0.8612], ["O", 0.4247, 0.1389, 0.3875], ["O", 0.5769, 0.3742, 0.7868], ["O", 0.2302, 0.7633, 0.1716], ["Ca", 0.9054, 0.902, 0.4243], ["O", 0.0498, 0.7678, 0.4801], ["O", 0.6677, 0.5955, 0.9553], ["Ca", 0.2152, 0.0986, 0.7653], ["O", 0.0548, 0.0181, 0.5241], ["O", 0.2949, 0.379, 0.7627], ["Hf", 0.5916, 0.0361, 0.3437], ["O", 0.5085, 0.8761, 0.3161], ["O", 0.27, 0.2301, 0.5523], ["O", 0.6276, 0.5297, 0.1943], ["O", 0.3305, 0.2027, 0.9896], ["O", 0.8719, 0.6011, 0.5154], ["O", 0.0026, 0.8616, 0.2255], ["Hf", 0.6016, 0.7714, 0.9704], ["O", 0.9449, 0.8273, 0.9681], ["O", 0.6749, 0.2065, 0.3092], ["O", 0.4159, 0.1438, 0.759], ["O", 0.4321, 0.6931, 0.8911], ["O", 0.1029, 0.5176, 0.5056], ["Hf", 0.1503, 0.9605, 0.1839], ["Hf", 0.3527, 0.8033, 0.3039], ["Hf", 0.327, 0.8011, 0.008], ["Hf", 0.4334, 0.1084, 0.578], ["O", 0.0502, 0.2686, 0.977], ["Ca", 0.0537, 0.6626, 0.1158], ["Hf", 0.4514, 0.609, 0.5033], ["O", 0.3908, 0.6143, 0.3139], ["Ca", 0.2713, 0.5762, 0.8196], ["O", 0.2693, 0.9021, 0.8611], ["Ca", 0.1455, 0.162, 0.4053], ["O", 0.2301, 0.9326, 0.3572], ["O", 0.3109, 0.9765, 0.6192], ["Ca", 0.72, 0.1608, 0.1133], ["O", 0.7905, 0.8735, 0.5877], ["O", 0.2361, 0.3378, 0.3263], ["Hf", 0.7205, 0.2628, 0.8556], ["O", 0.7163, 0.8999, 0.9976], ["O", 0.9008, 0.7153, 0.7302], ["O", 0.9544, 0.516, 0.0007], ["O", 0.5743, 0.0184, 0.525], ["O", 0.8916, 0.0583, 0.105], ["O", 0.8273, 0.12, 0.8758], ["Hf", 0.1709, 0.3714, 0.6142], ["O", 0.3294, 0.7537, 0.4837], ["O", 0.1777, 0.7042, 0.9496], ["O", 0.7458, 0.9273, 0.2829], ["Hf", 0.4214, 0.2954, 0.8592], ["Hf", 0.8498, 0.8769, 0.1242], ["Ca", 0.426, 0.8383, 0.7332], ["O", 0.6091, 0.6973, 0.4871], ["O", 0.4746, 0.3662, 0.242], ["O", 0.7485, 0.3465, 0.0226], ["O", 0.0188, 0.3077, 0.4929], ["Hf", 0.7442, 0.7069, 0.6173]]}, "structure_after_r2scan": {"lattice_angstrom": [[11.293, 0.39, 0.296], [0.39, 10.955, -0.073], [0.296, -0.073, 11.02]], "sites_fractional": [["O", 0.1145, 0.9802, 0.0096], ["Ca", 0.1708, 0.307, 0.1293], ["Hf", 0.4425, 0.0718, 0.0327], ["Hf", 0.6783, 0.3817, 0.304], ["O", 0.2776, 0.5016, 0.1488], ["O", 0.0873, 0.2728, 0.7271], ["O", 0.6784, 0.5281, 0.6699], ["Ca", 0.95, 0.1716, 0.6339], ["Ca", 0.804, 0.9066, 0.8012], ["Hf", 0.0952, 0.8531, 0.8561], ["O", 0.4761, 0.9169, 0.934], ["O", 0.5379, 0.0633, 0.1694], ["Hf", 0.1769, 0.8864, 0.5313], ["Hf", 0.7936, 0.5159, 0.0775], ["O", 0.468, 0.7241, 0.1107], ["O", 0.8225, 0.6913, 0.1448], ["O", 0.8413, 0.4398, 0.2459], ["O", 0.0861, 0.5185, 0.7338], ["Hf", 0.0193, 0.657, 0.6122], ["O", 0.3236, 0.9588, 0.1223], ["Hf", 0.4227, 0.3157, 0.4058], ["Ca", 0.6653, 0.7247, 0.2964], ["O", 0.4542, 0.4658, 0.9575], ["O", 0.7494, 0.2236, 0.6763], ["O", 0.437, 0.6073, 0.6776], ["Hf", 0.4557, 0.52, 0.1368], ["O", 0.028, 0.0207, 0.7926], ["Hf", 0.5573, 0.5587, 0.8131], ["O", 0.0623, 0.504, 0.2702], ["Hf", 0.2265, 0.5116, 0.3331], ["O", 0.3271, 0.4713, 0.4946], ["O", 0.5157, 0.2653, 0.5607], ["Hf", 0.9436, 0.4512, 0.4067], ["O", 0.8503, 0.3788, 0.8188], ["O", 0.1426, 0.7679, 0.6906], ["O", 0.5644, 0.1894, 0.9481], ["O", 0.1135, 0.136, 0.2209], ["Hf", 0.971, 0.0938, 0.9692], ["O", 0.7837, 0.3698, 0.4576], ["O", 0.5611, 0.4493, 0.4424], ["O", 0.6309, 0.758, 0.7787], ["Hf", 0.6584, 0.3576, 0.5957], ["Hf", 0.0076, 0.3993, 0.8581], ["O", 0.4223, 0.1317, 0.3889], ["O", 0.5742, 0.368, 0.7802], ["O", 0.2273, 0.7676, 0.1716], ["Ca", 0.906, 0.9111, 0.4253], ["O", 0.053, 0.7744, 0.4789], ["O", 0.6666, 0.5948, 0.9548], ["Ca", 0.2139, 0.1119, 0.8039], ["O", 0.0507, 0.0241, 0.5145], ["O", 0.2916, 0.3859, 0.7691], ["Hf", 0.5835, 0.0263, 0.3482], ["O", 0.5111, 0.8671, 0.3112], ["O", 0.2836, 0.2404, 0.5492], ["O", 0.6335, 0.539, 0.1988], ["O", 0.3214, 0.2152, 0.9968], ["O", 0.8752, 0.6018, 0.5056], ["O", 0.9978, 0.858, 0.2225], ["Hf", 0.5935, 0.7749, 0.9707], ["O", 0.9371, 0.8597, 0.955], ["O", 0.664, 0.2003, 0.3154], ["O", 0.4129, 0.1409, 0.7677], ["O", 0.4298, 0.696, 0.8865], ["O", 0.105, 0.5218, 0.4947], ["Hf", 0.1391, 0.9619, 0.1892], ["Hf", 0.3578, 0.8039, 0.2912], ["Hf", 0.3192, 0.8047, 0.0037], ["Hf", 0.4226, 0.1093, 0.5861], ["O", 0.0488, 0.2521, 0.9677], ["Ca", 0.0613, 0.653, 0.1212], ["Hf", 0.4525, 0.6106, 0.4984], ["O", 0.3909, 0.6123, 0.3105], ["Ca", 0.2661, 0.5912, 0.7988], ["O", 0.2675, 0.9016, 0.8529], ["Ca", 0.1746, 0.1556, 0.4054], ["O", 0.2284, 0.9365, 0.355], ["O", 0.2931, 0.989, 0.621], ["Ca", 0.6997, 0.1507, 0.1092], ["O", 0.7868, 0.8685, 0.5849], ["O", 0.2575, 0.334, 0.3224], ["Hf", 0.7171, 0.2668, 0.8617], ["O", 0.7053, 0.8918, 0.0124], ["O", 0.8865, 0.7076, 0.7292], ["O", 0.966, 0.5073, 0.0069], ["O", 0.5559, 0.9953, 0.5302], ["O", 0.8804, 0.0595, 0.1203], ["O", 0.8104, 0.1116, 0.8923], ["Hf", 0.174, 0.3795, 0.6086], ["O", 0.3325, 0.7614, 0.4808], ["O", 0.1741, 0.7103, 0.9495], ["O", 0.7437, 0.92, 0.2887], ["Hf", 0.4179, 0.3014, 0.8642], ["Hf", 0.8469, 0.876, 0.1265], ["Ca", 0.4352, 0.8494, 0.7266], ["O", 0.6068, 0.6926, 0.492], ["O", 0.4919, 0.3677, 0.2372], ["O", 0.7368, 0.3433, 0.038], ["O", 0.0333, 0.3113, 0.493], ["Hf", 0.7394, 0.7031, 0.6164]]}, "run_times": ["r²SCAN and HSE06 on the channel's crystal in our DFT code (4 atoms): 11 s on 16 vCPUs (Intel Xeon).", "melt, quench and vibrations of the glass with PET-MAD, 6 runs (100 atoms): 1,491 to 6,026 s each on 4 vCPUs (AMD EPYC).", "r²SCAN relaxation of the glass in our DFT code, 6 runs (100 atoms): 121 to 696 s each on 16 vCPUs (AMD EPYC).", "levels of the glass in our DFT code, once with HSE06 and twice with dielectric-dependent PBE0, 6 runs (100 atoms): 595 to 1,280 s each on 16 vCPUs (AMD EPYC, Intel Xeon).", "melt and quench of the insulator on the channel with PET-MAD, 10 runs (285 atoms): 694 to 2,800 s each on 16 vCPUs (AMD EPYC, Intel Xeon).", "r²SCAN relaxation of the stack in our DFT code, 10 runs (375 atoms): 449 to 1,456 s each on 16 vCPUs (AMD EPYC, Intel Xeon)."]}